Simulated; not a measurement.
{"formula": "Zr3RuCu", "space_group": "Cmcm", "property": "orbital make-up of the electronic states", "method": {"name": "r²SCAN, with Löwdin's projections of the states", "program": "our DFT code", "known_error": "In our tests on 61 crystals, our DFT code and VASP agreed within 0.05 eV on a centre and 1 point on a share nine times in ten, but another choice of orbitals often changes a share by 10 to 60% of itself, and typically moves a centre by 0.1 eV, or by 0.3 for an early metal's d and 0.7 for a metal's p."}, "notes": ["Our DFT code projects the states on free atoms' orbitals, made orthogonal by Löwdin's method, and our own script averages over energy, so counts and shares are approximate.", "A shell's centre is the mean energy of the middle 80% of its filled states, over all its element's atoms, and its marks are the means around their 10% and 90% points. Its count includes its share of the bonds, so a formally empty shell has one too.", "Energies are from the Fermi level, and states are counted down to −12 eV, or −17 for Zr 4d. A shell may have gaps between its marks, so its centre is a mean and needn't be a level. Weight in a distant band can pull a mark far out, and the centre too.", "Densities of states are of both spins, and are converged to about 5%, except beside narrow peaks and in dips. Those at the Fermi level are averaged over about 0.1 eV, so beside a steep edge they take in its tail.", "The rest of the states lies in shells that aren't named, such as most elements' outer s, or in no orbital, as between the atoms. Most metals' empty p shells aren't projected on, so their neighbours' counts and shares take in part of that weight."], "structure": {"cell": {"a": 4.623, "b": 17.239, "c": 4.644}, "sites": [["Zr", "4c", 0, 0.0612, 0.25], ["Zr", "4c", 0, 0.2495, 0.25], ["Zr", "4c", 0, 0.4388, 0.25], ["Ru", "4c", 0, 0.6588, 0.25], ["Cu", "4c", 0, 0.8443, 0.25]], "relaxed_in": "r²SCAN", "starting_structure": "a calculated one from the Alexandria database"}, "values": {"filled_shells": {"Zr 4d": {"electrons_per_atom": 3.1, "centre_eV": -2.01, "lower_mark_eV": -4.1, "upper_mark_eV": -0.4}, "Ru 4d": {"electrons_per_atom": 7.4, "centre_eV": -2.63, "lower_mark_eV": -3.9, "upper_mark_eV": -1.4}, "Cu 3d": {"electrons_per_atom": 9.7, "centre_eV": -3.47, "lower_mark_eV": -4.0, "upper_mark_eV": -2.3}}, "states_at_the_fermi_level_per_eV_per_atom": 0.82, "mean_states_per_eV_per_atom_in_ranges_from_the_fermi_level": {"−1.5 to 0 eV": 0.82, "−0.3 to 0 eV": 0.6, "0 to 0.3 eV": 0.68, "0 to 1.5 eV": 0.94}, "shares_at_the_fermi_level_percent": {"Zr 4d": 69, "Ru 4d": 9, "Cu 3d": 5, "the rest": 18}, "states_at_the_fermi_level_per_eV_per_atom_of_its_element": {"Zr 4d": 0.94, "Ru 4d": 0.38, "Cu 3d": 0.19}}, "ground_state": {"method": "r²SCAN", "program": "our DFT code", "energy_above_hull_meV_per_atom": 49, "magnetic_order": "none"}, "notes_on_the_results": {"notes": ["Within 1.5 eV of the Fermi level the density of states, per eV and atom and averaged over about 0.1 eV, is highest (1.60) at the upper end of that range. Within 1.5 eV of the Fermi level it is lowest (0.50) at −0.25 eV."]}, "run_times": {"this_property": ["Our DFT code, r²SCAN single point with density of states (10 atoms, 8×8×8 k-mesh, 3,150-point k-mesh for the density of states): 43 s on 16 vCPUs (AMD EPYC)."]}}